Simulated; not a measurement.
{"formula": "Cs2TaNiSe4", "space_group": "C2/c", "property": "electric field gradients and quadrupole couplings", "method": {"name": "r²SCAN+rVV10", "program": "our DFT code", "known_error": "In our tests on 74 crystals, none a known magnet or with a U, 83 quadrupole couplings lay typically 10% from the measured ones, but small ones can be far off, and in four salts with nearly degenerate d orbitals Fe's Mössbauer splittings were mostly 1.6 to 3 times too large."}, "notes": ["The gradients are for atoms at rest. Vzz is the tensor's principal value of largest size. A coupling is the size of eQVzz/h, for the isotope's tabulated quadrupole moment Q (Stone, IAEA, INDC(NDS)-0833, 2021). A site's number counts its element's sites in the structure's order.", "Spin–orbit coupling is left out, which can move the gradients at and beside Ta. In our tests it moved some heavy elements' by next to nothing, and Bi's in Bi₂Se₃ by over half.", "The gradient at Ni is less sure than the known error says. In our repeats of gradients over 0.3 × 10²¹ V/m² that passed our other checks, our DFT code's and VASP's sizes differed by over a quarter at 17 of 48 sites of Ni and 12 of 44 of Ir, against 4% of all others.", "The gradients are those of the magnetic state, whose order, uneven filling of the orbitals or slight distortion can give a site a gradient or an asymmetry that the structure's symmetry forbids. Where it makes a site's atoms differ, the largest is given. An NQR line leaves out the hyperfine field of that order, which would split it.", "The remaining notes are on the crystal's structure and ground state.", "r²SCAN's large moments can open a gap in a chalcogenide or pnictide of Fe, Co or Ni that is really a metal, as FeSe is, though a real gap may also be over twice as wide.", "r²SCAN+rVV10 can choose the wrong magnetic order, or give one to a crystal that really has none."], "caution": "Some of these results are doubtful; see the notes after them.", "structure": {"cell": {"a": 14.304, "b": 5.765, "c": 14.428, "beta": 118.52}, "sites": [["Cs", "8f", 0.1806, 0.1413, 0.1059], ["Ni", "4e", 0, 0.3889, 0.25], ["Ta", "4e", 0, 0.894, 0.25], ["Se", "8f", 0.0438, 0.3582, 0.6431], ["Se", "8f", 0.1465, 0.144, 0.3598]], "relaxed_in": "r²SCAN+rVV10", "starting_structure": "a calculated one, made by putting other elements into a structure from the Materials Project or the Crystallography Open Database and relaxing it with the learned potential PET-OMat"}, "values": {"sites": {"Cs": {"Vzz_1e21_V_per_m2": 2.57, "asymmetry": 0.87, "Vzz_axis": "at 36° to its shortest bond (to Se)", "isotope": "133Cs", "quadrupole_coupling_size_MHz": 0.213, "highest_NQR_line_MHz": 0.042}, "Ni": {"Vzz_1e21_V_per_m2": -19.1, "asymmetry": 0.17, "isotope": "61Ni", "quadrupole_coupling_size_MHz": 74.9, "highest_NQR_line_MHz": 37.6}, "Ta": {"Vzz_1e21_V_per_m2": -15.2, "asymmetry": 0.33, "isotope": "181Ta", "quadrupole_coupling_size_MHz": 1168, "highest_NQR_line_MHz": 247}, "Se1": {"Vzz_1e21_V_per_m2": 10.8, "asymmetry": 0.32}, "Se2": {"Vzz_1e21_V_per_m2": 5.2, "asymmetry": 0.72}}}, "ground_state": {"method": "r²SCAN+rVV10", "program": "our DFT code", "energy_above_hull_meV_per_atom": 9, "magnetic_order": "ferromagnetic", "kind_of_order_is_decided_in_this_method": false}, "notes_on_the_results": {"notes": ["Where the asymmetry is near 1, Vzz's sign and axis say little.", "The remaining notes are on the crystal's structure and ground state.", "The crystal's relaxation began in space group Fddd with 16 atoms in the primitive cell, and didn't keep that symmetry.", "The magnetic order is undecided, since the lowest states are too close to rank with confidence."]}, "run_times": {"this_property": ["Our DFT code, r²SCAN+rVV10 single point with electric field gradients (32 atoms, 60 k-points, spin-polarised): 6.3 min on 16 vCPUs (Intel Xeon)."]}}